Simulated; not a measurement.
{"formula": "Er", "space_group": "P6_3/mmc", "property": "the elastic constants, and the bulk, shear and Young's moduli", "method": {"name": "small strains, starting from the crystal as relaxed in rVV10", "program": "VASP 6.6.1", "run_in": "rVV10", "as_run": ["VASP strained the relaxed crystal, in rVV10."], "in_general": "The cell is strained slightly along each independent direction, its atoms are relaxed, and the elastic constants are read from the stresses, in the ground state's own method and magnetic order. The moduli are Hill's means for a dense polycrystal at 0 K. They say how a perfect crystal gives at first, and nothing of when it yields or breaks. Our DFT code, VASP or ABINIT gives the forces and stresses, and our own scripts fit the constants to them. Outside our DFT code they also relax the atoms, and they correct VASP's stress for its cutoff.", "caveats": ["Our PAW files hold the 4f electrons of Er in the core, as those of a trivalent ion, so its 4f moments and levels are left out unless a method treats that shell by name."]}, "notes": ["VASP strained the relaxed crystal, in rVV10."], "structure": {"cell": {"a": 3.575, "c": 5.566}, "sites": [["Er", "2c", "1/3", "2/3", 0.25]], "relaxed_in": "rVV10", "starting_structure": "a measured one from the Crystallography Open Database"}, "values": {"bulk_modulus_in_GPa": 47, "shear_modulus_in_GPa": 30, "Young's_modulus_in_GPa": 74}, "notes_on_the_results": {"notes": ["Elastic constants in GPa (atoms relaxed under strains of about 2%, x along a and y in the plane of a and b): C₁₁ = 87.0, C₁₂ = 27.9, C₁₃ = 25.6, C₃₃ = 93.3, C₄₄ = 28.6.", "A polycrystal, by Hill's mean: bulk modulus 47.3 GPa, shear modulus 29.9 GPa, Young's modulus 74.0 GPa, Poisson's ratio 0.24."]}, "run_times": {"this_calculation": ["The learned potential PET-OMat, finite-difference Hessian to precondition DFT's relaxation, 4 runs (2 atoms): 1 to 9 s each on 4 vCPUs (Intel Xeon), summing to 20 s.", "VASP, rVV10 relaxation in a fixed cell for the elastic constants, 4 runs (2 atoms, 7,935 k-points): from 53 s (1 step) to 6.8 min (3 steps) on 16 vCPUs, summing to 15 min.", "Together these used 3.9 vCPU-hours."]}}